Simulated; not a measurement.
{"formula": "CrFe3Rh12", "space_group": "P4/mmm", "property": "Bader charges", "method": {"name": "r²SCAN, with Bader's analysis of the density", "program": "our DFT code", "known_error": "In our tests on over 100 crystals, our DFT code's and VASP's mean charges of an element differed by 0.01 e in the median, and by about 0.3 e at most, in perchlorates, where our DFT code's match a calculation with all the electrons."}, "notes": ["Sites are numbered by element in the order of the structure's list, and are given only where an element's atoms differ by 0.05 e or more.", "A Bader charge is not an oxidation state: in a salt it's usually smaller, and in an alloy it also counts how the atoms share the space.", "Our own script averages the atoms' charges, and gives any maximum of the density on a bond between two like atoms of a non-metal or metalloid to those atoms.", "Electrons between the atoms, as in an electride, count as an atom's unless the density has a maximum there.", "The remaining notes are on the crystal's structure and ground state.", "r²SCAN puts the magnetic metals Cr, Fe and Co too low in energy beside many of their compounds, so one that has been made can seem unstable, most of all where that element is among its competing phases.", "r²SCAN can give a metal moments that are too large, or that the real one lacks, and can choose the wrong order."], "structure": {"cell": {"a": 3.778, "c": 15.137}, "sites": [["Cr", "1a", 0, 0, 0], ["Fe", "1b", 0, 0, 0.5], ["Fe", "2g", 0, 0, 0.252], ["Rh", "1c", 0.5, 0.5, 0], ["Rh", "1d", 0.5, 0.5, 0.5], ["Rh", "2h", 0.5, 0.5, 0.2494], ["Rh", "4i", 0, 0.5, 0.1242], ["Rh", "4i", 0, 0.5, 0.3749]], "relaxed_in": "r²SCAN", "starting_structure": "a calculated one from the Alexandria database"}, "values": {"mean_charges_e": {"Cr": 1.04, "Fe": 0.78, "Rh": -0.28}, "charges_of_unlike_sites_e": {"Rh1": -0.32, "Rh2": -0.26, "Rh3": -0.27, "Rh4": -0.3, "Rh5": -0.27}, "mean_basin_volumes_Å3": {"Cr": 9.5, "Fe": 9.9, "Rh": 14.7}}, "ground_state": {"method": "r²SCAN", "program": "our DFT code", "energy_above_hull_meV_per_atom": 12, "magnetic_order": "ferrimagnetic"}, "run_times": {"this_property": ["Our DFT code, r²SCAN single point with Bader charges (16 atoms, 972 k-points, spin-polarised): 81 s on 16 vCPUs (AMD EPYC)."]}}